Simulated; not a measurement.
{"reaction": "AlCl2(OEt) → AlCl(OEt) + Cl", "what": "Loss of Cl from dichloro(ethoxo)aluminium as a radical, in the gas", "ligands": {"OEt": "ethoxo"}, "about": "Each species is calculated as one uncharged molecule in vacuum, in its lowest form found, whatever its form in a real solid, liquid or vapour. Molecules are chosen to fill series, and some have never been made.", "series": ["Loss of Cl from MCl2(OEt) as a radical, in the gas", "Loss of X from Al(OEt)X2 as a radical, in the gas", "Loss of Cl from AlCl2Z as a radical, in the gas"], "method": {"program": "The DFT code, in Gaussian basis sets, with all electrons and scalar relativity (X2C).", "structures": "Shapes, conformers and spins were searched with the learned potential OrbMol-v2. The lowest few of each spin were then relaxed in PBE0-D3(BJ), which also gave the harmonic vibrations. That used x2c-TZVPPall on C and H, and the energies' basis on other atoms.", "energies": "Single points on those structures, each with a search for lower electronic states, in x2c-TZVPPall (quadruple zeta from K on) with added diffuse functions, and with no counterpoise correction. Open shells are unrestricted, and so is a singlet where that lowers it. Each species has the spin that is lowest in ωB97M-V, which is the main method. ωB97M(2) is a double hybrid.", "CCSD(T)": "On restricted Hartree–Fock orbitals, in x2c-TZVPPall, plus MP2's change on going to x2c-QZVPPall with added diffuse functions. Hf to Hg instead have cc-pwCVTZ-PP and cc-pwCVQZ-PP, with core potentials. The valence is correlated, with any shells just under it, and the rest is frozen. It isn't extrapolated to a complete basis.", "thermal_terms": "An ideal gas at 1 bar, of rigid rotors with PBE0-D3(BJ)'s unscaled harmonic vibrations. The entropy of modes under about 100 cm⁻¹ is damped by Grimme's formula. Only one conformer counts, so entropies and free energies of floppy molecules are rough. All the methods share these terms, and the spin–orbit shift.", "charges_and_bond_orders": "Intrinsic charges and spin populations come from the DFT code's own form of intrinsic atomic orbitals, and bond orders are Wiberg–Mayer indices in similar orbitals.", "spin_orbit_coupling": "Only degenerate radicals' first-order lowering is counted, from their PBE0 orbitals, or for a free atom from the DFT code's built-in PBE atom."}, "check_against_measurements": "This reaction counts as unchecked, as the check had too few cases like it. On 36 measured main-group bond enthalpies (nearly all to H, halogens or alkyls, and none of them to Ga or In), ωB97M-V is off by a mean of 10 kJ/mol (3.1%), and passes the marks that were set beforehand.", "check_of_the_search": "Of 139 random reactions that were searched again, with 2.5 times the effort and other random starts, 0 of 263 species and 2 of 32 saddles came out over 4 kJ/mol lower. The largest fall in a barrier was 41 kJ/mol (13%). The reaction enthalpies moved by a mean of 0.1 kJ/mol (0.04%). That leaves out 1 whose repeat hadn't ended.", "products_less_reactants": {"enthalpy_at_298_K_kJ_per_mol": {"ωB97M-V": 497.9, "PBE0-D3(BJ)": 476.0, "r²SCAN-D4": 480.9, "ωB97M(2)": 485.6, "CCSD(T)": 486.3}, "agreement": "The 5 values agree on its sign. They span 22 kJ/mol, or 4% of ωB97M-V's.", "its_parts_kJ_per_mol": {"ωB97M-V electronic energy": 505.0, "spin–orbit shift": -3.7, "PBE0-D3(BJ) zero-point energy": -5.8, "heating to 298 K": 2.4}, "PBE0-D3(BJ)_entropy_at_298_K_J_per_mol_K": 135, "ωB97M-V_Gibbs_energy_at_1_bar_kJ_per_mol": {"298 K": 458, "500 K": 430, "700 K": 402}, "D3(BJ)_dispersion's_part_of_PBE0's_value_kJ_per_mol": 4.0}, "the_broken_bond_in_PBE0-D3(BJ)": {"ligand": "Cl", "distances_Å": {"Al–Cl": 2.08}, "bond_order": 0.94, "relaxed_force_constant_N_per_m": 269, "ligand's_intrinsic_charge_e": -0.37, "ligand's_Bader_charge_e": -0.81, "electronic_energy_to_part_the_unrelaxed_fragments_kJ_per_mol": 485, "their_relaxation_afterwards_kJ_per_mol": {"the rest": -4, "the ligand": 0}}, "ceilings_on_the_rate": {"method": "A rough ceiling, as no path was searched: the equilibrium constant, times the rate at which the two products would rejoin if every collision of hard spheres 5 Å across did so, and at most kT/h. A barrier to rejoining, a change of spin or the need to line up makes the real rate lower, perhaps by powers of ten. It's the forward rate alone, in the high-pressure limit, so a small molecule at a reactor's pressure can be far slower, and a surface far faster. The rates aren't checked against measurements, and an error of 10 kJ/mol changes one 8-fold at 300 °C. The methods share their entropies, whose error can be tenfold too, and isn't in the spread.", "200 °C": {"log10_of_the_rate_per_s": {"ωB97M-V": -38.0, "PBE0-D3(BJ)": -35.6, "r²SCAN-D4": -36.1, "ωB97M(2)": -36.6, "CCSD(T)": -36.7}, "spread_across_methods_in_powers_of_ten": 2.4, "in_ωB97M-V": {"set_by": "the products' parting", "ΔH_kJ_per_mol": 498, "log10_of_the_prefactor_of_exp(−ΔH/RT)_per_s": 17.0}}, "300 °C": {"log10_of_the_rate_per_s": {"ωB97M-V": -28.4, "PBE0-D3(BJ)": -26.4, "r²SCAN-D4": -26.8, "ωB97M(2)": -27.3, "CCSD(T)": -27.3}, "spread_across_methods_in_powers_of_ten": 2.0, "in_ωB97M-V": {"set_by": "the products' parting", "ΔH_kJ_per_mol": 498, "log10_of_the_prefactor_of_exp(−ΔH/RT)_per_s": 17.0}}, "400 °C": {"log10_of_the_rate_per_s": {"ωB97M-V": -21.7, "PBE0-D3(BJ)": -20.0, "r²SCAN-D4": -20.3, "ωB97M(2)": -20.7, "CCSD(T)": -20.8}, "spread_across_methods_in_powers_of_ten": 1.7, "in_ωB97M-V": {"set_by": "the products' parting", "ΔH_kJ_per_mol": 498, "log10_of_the_prefactor_of_exp(−ΔH/RT)_per_s": 17.0}}}, "species": [{"species": "AlCl2(OEt)", "name": "dichloro(ethoxo)aluminium", "formula": "C2H5AlCl2O", "spin": "singlet", "starts_relaxed": {"by the learned potential": 32, "by DFT, until clearly higher": 3}, "in_PBE0-D3(BJ)": {"bonds_to_the_centre": [{"ligand": "Cl", "count": 2, "distances_Å": {"Al–Cl": 2.071}, "bond_order": 0.97, "relaxed_force_constant_N_per_m": 280, "ligand's_intrinsic_charge_e": -0.36}, {"ligand": "OEt", "count": 1, "distances_Å": {"Al–O": 1.665}, "bond_order": 0.81, "relaxed_force_constant_N_per_m": 434, "ligand's_intrinsic_charge_e": -0.47}], "angles_degrees": {"Cl–Al–Cl": [120], "Cl–Al–O": [119, 121]}, "centre's_charge_e": {"intrinsic": 1.19, "Bader": 2.44}, "dipole_moment_D": 1.87, "highest_filled_level_eV": -8.62, "orbital_gap_eV": 7.52, "zero_point_energy_kJ_per_mol": 194.4, "entropy_at_298_K_J_per_mol_K": 394, "strongest_harmonic_infrared_bands_[cm⁻¹,km/mol]": [[224, 49], [619, 198], [753, 64], [1173, 99], [1202, 273]], "atoms_Å": "Al 0.000 0.000 0.000; Cl -1.983 0.027 -0.594; Cl 0.493 -0.500 1.958; C 3.199 -0.769 -1.735; C 2.594 0.435 -1.052; O 1.186 0.388 -1.102; H 4.289 -0.698 -1.736; H 2.856 -0.835 -2.768; H 2.919 -1.690 -1.218; H 2.912 1.353 -1.553; H 2.942 0.492 -0.014"}}, {"species": "AlCl(OEt)", "name": "chloro(ethoxo)aluminium", "formula": "C2H5AlClO", "spin": "doublet", "⟨S²⟩_in_ωB97M-V": 0.751, "starts_relaxed": {"by the learned potential": 32, "by DFT, until clearly higher": 3}, "in_PBE0-D3(BJ)": {"bonds_to_the_centre": [{"ligand": "Cl", "count": 1, "distances_Å": {"Al–Cl": 2.117}, "bond_order": 0.97, "relaxed_force_constant_N_per_m": 224, "ligand's_intrinsic_charge_e": -0.38}, {"ligand": "OEt", "count": 1, "distances_Å": {"Al–O": 1.679}, "bond_order": 0.85, "relaxed_force_constant_N_per_m": 389, "ligand's_intrinsic_charge_e": -0.47}], "angles_degrees": {"Cl–Al–O": [119]}, "centre's_charge_e": {"intrinsic": 0.86, "Bader": 1.67}, "centre's_intrinsic_spin_population": 0.87, "dipole_moment_D": 1.13, "highest_filled_level_eV": -6.43, "orbital_gap_eV": 3.53, "zero_point_energy_kJ_per_mol": 188.6, "entropy_at_298_K_J_per_mol_K": 364, "strongest_harmonic_infrared_bands_[cm⁻¹,km/mol]": [[489, 77], [713, 70], [1166, 167], [1188, 156], [3020, 46]], "atoms_Å": "Al 0.000 0.000 0.000; Cl 1.303 0.825 1.451; C 0.621 2.288 -2.943; C 1.239 1.039 -2.359; O 0.286 0.301 -1.627; H 1.353 2.828 -3.547; H 0.274 2.954 -2.151; H -0.230 2.034 -3.576; H 1.617 0.396 -3.161; H 2.092 1.303 -1.723"}}, {"species": "Cl", "name": "chlorine atom", "formula": "Cl", "smiles": "[Cl]", "spin": "doublet", "⟨S²⟩_in_ωB97M-V": 0.752}], "run_times": ["search over shapes, conformers and spins, with the learned potential OrbMol-v2, 2 runs (10 to 11 atoms): 45 to 62 s each on 4 vCPUs (AMD EPYC).", "PBE0-D3(BJ) relaxations and vibrations, in the DFT code, 3 runs (1 to 11 atoms): 5 to 173 s each on 4 vCPUs (AMD EPYC, Intel Xeon).", "single points in four functionals, with PBE0's charges and bond orders, in the DFT code, 3 runs (1 to 11 atoms): 7 to 87 s each on 4 vCPUs (AMD EPYC, Intel Xeon).", "CCSD(T) in a triple-zeta basis, and MP2 in a quadruple-zeta one, in the DFT code (11 atoms): 45 s on 16 vCPUs (AMD EPYC).", "CCSD(T) in a triple-zeta basis, and MP2 in a quadruple-zeta one, in the DFT code (10 atoms): 146 s on 8 vCPUs (AMD EPYC).", "CCSD(T) in a triple-zeta basis, and MP2 in a quadruple-zeta one, in the DFT code (1 atoms): 4 s on 4 vCPUs (AMD EPYC).", "PBE0-D3(BJ) single points of the two unrelaxed fragments, in the DFT code (10 atoms): 5 s on 4 vCPUs (AMD EPYC)."]}